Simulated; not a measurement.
{"formula": "CsCaTiBr6", "space_group": "C2", "property": "relaxed structure and formation energy", "method": {"name": "r²SCAN+U+rVV10 (U = 1.4 eV on Ti)", "program": "dft", "known_error": "On oxides and halides with a U in our tests, it missed measured formation enthalpies by 0.03 eV per atom and volumes by 2% on average. Its competing phases and elements may have used any of our builds. Put on one zero, their energies agreed within 0.13 meV per atom in nine of ten, but about one magnetic run in fifty ended in another state."}, "notes": ["A learned potential took the relaxation's first steps, and DFT finished it. No distortion of lower symmetry was looked for, except any that an order of spins or orbitals brings, so the crystal may be unstable against one.", "The hull is built from a list of measured and predicted phases of these elements, in the same method. Most of those were relaxed by a learned potential and then loosely by DFT, which in a few left the potential's cell as it was.", "The energies of the metals with a U, and of O₂, F₂ and Cl₂, each have a shift that is fitted to measured formation enthalpies.", "A label such as Br1 counts that element's sites, in the structure's order.", "The crystal's structure is within 0.1 Å of space group P312.", "The formation energy is relative to bcc Cs, fcc Ca, Ti's fitted energy and solid Br₂.", "Our list of phases has no other structure of this formula, so none was compared.", "In our tests on five chlorides and bromides, the gap in r²SCAN with a U was up to 1.5 eV too narrow.", "r²SCAN+U+rVV10 can choose the wrong magnetic order, or give one to a crystal that really has none.", "A U can give moments to a compound with one d electron that really has none, as it does the metal SrVO₃, and VO₂, whose ions really pair.", "With a U, an order of the d orbitals can distort a crystal far more than it really does."], "caution": "Some of these results are doubtful; see the notes after them.", "values": {"formation_energy_eV_per_atom": -1.846, "energy_above_hull_meV_per_atom": 55, "band_gap_eV": 1.72, "gap_is_direct": true, "least_direct_gap_eV": 1.72, "density_g_per_cm3": 3.35, "volume_Å3_per_atom": 38.54, "magnetic_order": "ferromagnetic", "kind_of_order_is_decided_in_this_method": false, "net_moment_μB_per_formula_unit": 1.0, "dimensions_of_bonding": 3, "is_polar": false, "nearest_neighbours_Å": {"Ti–Br": 2.59, "Ca–Br": 2.86, "Cs–Br": 3.56}, "neighbours": {"Cs": "6 Br (4 at 3.56 and 2 at 3.57 Å) [CsBr₆ octahedron, angles 77 to 107°]", "Ca": "6 Br (2 at 2.86, 2 at 2.87 and 2 at 2.88 Å) [CaBr₆ octahedron, angles 78 to 95°]", "Ti": "6 Br (2 at 2.59, 2 at 2.61 and 2 at 2.62 Å) [TiBr₆ octahedron, angles 88 to 96°]", "Br1": "1 Ti at 2.61 Å, 1 Ca at 2.87 Å and 1 Cs at 3.56 Å", "Br2": "1 Ti at 2.59 Å, 1 Ca at 2.88 Å and 1 Cs at 3.57 Å", "Br3": "1 Ti at 2.62 Å, 1 Ca at 2.86 Å and 1 Cs at 3.56 Å"}, "lowest_mixture_of_other_formulas": [{"formula": "Cs3Ti2Br9", "space_group": "Cmc2_1", "share_of_atoms": 0.389, "formation_energy_eV_per_atom": -1.778, "structure_is_by_analogy": true}, {"formula": "CaBr2", "space_group": "R-3m", "share_of_atoms": 0.333, "formation_energy_eV_per_atom": -2.298, "structure_is_from": "Alexandria"}, {"formula": "CsTi2Br7", "space_group": "P2_1/m", "share_of_atoms": 0.278, "formation_energy_eV_per_atom": -1.596, "structure_is_by_analogy": true}], "energy_above_that_mixture_meV_per_atom": 55}, "structure": {"cell": {"a": 7.116, "b": 12.206, "c": 7.987, "beta": 90.39}, "sites": [["Cs", "2a", 0, 0, 0], ["Ca", "2b", 0, 0.6682, 0.5], ["Ti", "2b", 0, 0.3324, 0.5], ["Br", "4c", 0.1369, 0.4863, 0.6924], ["Br", "4c", 0.1623, 0.1903, 0.6933], ["Br", "4c", 0.2033, 0.8263, 0.6932]], "relaxed_in": "r²SCAN+U+rVV10 (U = 1.4 eV on Ti)", "before_relaxation": {"source": "a calculated one from the Alexandria database", "space_group": "P312", "cell": {"a": 7.233, "c": 8.089}, "sites": [["Cs", "1a", 0, 0, 0], ["Ca", "1d", "1/3", "2/3", 0.5], ["Ti", "1f", "2/3", "1/3", 0.5], ["Br", "6l", 0.387, 0.0305, 0.6908]]}}, "notes_on_the_results": {"notes": ["The crystal's relaxation began in space group P312 with 9 atoms in the primitive cell, and didn't keep that symmetry.", "Through its 6 Br, Ca shares edges with 3 Ti. Through its 6 Br, Ti shares edges with 3 Ca. That count leaves out Cs.", "The CaBr₂ in the mixture lies 7 meV per atom below a measured form, which is in space group Pnnm (COD 4031227).", "The magnetic order is undecided, since the lowest states are too close to rank with confidence. The spins lie 7.1 Å or more apart and hardly couple, so they would be paramagnetic at all but the lowest temperatures.", "Occupations of the d shells' natural orbitals, out of 1 for each spin, with U = 1.4 eV on Ti: Ti, majority 0.99, 0.29, 0.25, 0.10 × 2 and minority 0.24, 0.23, 0.08 × 2, 0.06.", "The electrons with a U may settle in several states, and this is the lowest that a search found in this cell. The orbitals with a U have less symmetry than the starting structure, and the atoms were free to follow.", "The band gap is direct, at the zone-boundary point k = (0, 1, 0). Both edges of the gap belong to the majority spin. Here k is in the reciprocal axes of the conventional cell."]}, "run_times": {"relaxation_and_ground_state": ["The learned potential PET-MAD, first guess at the structure, which DFT may not use (9 atoms): 13 s on 4 vCPUs (Intel Xeon).", "r²SCAN+U+rVV10 single point (9 atoms, 48 k-points, spin-polarised): 52 s on 4 vCPUs (Intel Xeon).", "r²SCAN+U+rVV10 search for the lowest filling of the orbitals, 3 runs (9 atoms, spin-polarised, light settings): from 28 s to 4.8 min (both of those: 8 k-points) on 4 vCPUs (Intel Xeon), summing to 9.2 min.", "r²SCAN+U+rVV10 single point, 14 runs (9 atoms): from 14 s (32 k-points, light settings) to 66 s (36 k-points, spin-polarised) on 4 vCPUs (Intel Xeon), summing to 9.0 min.", "r²SCAN+U+rVV10 single point, 5 runs (18 atoms, spin-polarised, light settings): from 9 s (18 k-points) to 21 s (20 k-points) on 16 vCPUs, summing to 68 s.", "r²SCAN+U+rVV10 relaxation, 5 runs (spin-polarised): from 8 s (9 atoms, 32 k-points, 2 steps) to 85 s (9 atoms, 36 k-points, 8 steps) on 16 vCPUs, summing to 3.1 min.", "r²SCAN+U+rVV10 single point with band energies, 2 runs (9 atoms, 108 k-points, spin-polarised): 26 s (bands at 5 k-points) and 27 s (bands at 70 k-points) on 16 vCPUs (Intel Xeon).", "Together these used 2.6 vCPU-hours."]}}